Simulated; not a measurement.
{"formula": "C12H12HoNaO12", "space_group": "C222_1", "property": "surface energy and band edges", "of": {"face": "(0 0 1)", "termination": "O, with O at 0.31 Å and O at 0.43 Å beneath it as cut"}, "method": {"name": "r²SCAN+rVV10 on a slab, with HSE06 for the band edges that are marked so", "program": "our DFT code", "known_error": "In our tests on ten faces, ionisation energies were on average 0.4 eV off in HSE06 and 0.8 in r²SCAN, and up to 1.1 and 1.7 too low (MgO), and seven faces' affinities 0.3 and 0.4 eV off on average, and up to 0.9 and 1.2; the surface energy is untested."}, "notes": ["The band edges are the crystal's own, and leave out the face's states in the gap.", "Layers, chains or molecules can stay where the learned potential left them, with forces under the limit, so the outer atoms' moves are unsure.", "The cut parts a slightly buckled plane of atoms, and a face that ends in the whole plane can have very different values.", "The cut breaks 2.0 C–O (1.25 Å), 2.0 Ho–O (2.36 Å) and 2.0 Na–O (2.31 Å) bonds per nm², for the two new faces together.", "The band edges leave out the 4f levels of Ho, which may really lie in the gap and set the ionisation energy or the affinity.", "The slab is bare and stoichiometric. A learned potential (PET-OMat) chose its cut and starting positions, from which r²SCAN+rVV10 relaxed it, with its middle held. A reconstruction may have been missed.", "The remaining notes are on the crystal's structure and ground state.", "Ho is calculated as trivalent, with its 4f electrons held in the core, so their moment and levels are left out. Its PAW file is pslibrary's, regenerated with an added f projector that was set by agreement with VASP.", "The gap in r²SCAN+rVV10 is usually too narrow, but the 4f levels that are left out, above all Pr's and Tb's, can really lie inside a wide gap, and make the real one narrower still."], "caution": "Some of these results are doubtful; see the notes after them.", "structure": {"cell": {"a": 6.774, "b": 30.247, "c": 7.364}, "sites": [["Na", "4b", 0, 0.1421, 0.25], ["Ho", "4b", 0, 0.6957, 0.25], ["H", "8c", 0.1204, 0.1037, 0.5957], ["H", "8c", 0.1101, 0.3499, 0.3855], ["H", "8c", 0.1081, 0.0983, 0.912], ["H", "8c", 0.2232, 0.2919, 0.2287], ["H", "8c", 0.1841, 0.0302, 0.7612], ["H", "8c", 0.1841, 0.0521, 0.2433], ["C", "4b", 0, 0.4155, 0.25], ["C", "4b", 0, 0.4648, 0.25], ["C", "4b", 0, 0.5567, 0.25], ["C", "4b", 0, 0.6056, 0.25], ["C", "8c", 0.0918, 0.2869, 0.3124], ["C", "8c", 0.1093, 0.2434, 0.4128], ["C", "8c", 0.1787, 0.4663, 0.7458], ["C", "8c", 0.1783, 0.488, 0.2561], ["O", "8c", 0.0098, 0.1007, 0.5134], ["O", "8c", 0.0439, 0.242, 0.5714], ["O", "8c", 0.0769, 0.3209, 0.445], ["O", "8c", 0.1595, 0.3952, 0.2847], ["O", "8c", 0.1617, 0.3732, 0.7556], ["O", "8c", 0.1848, 0.2108, 0.331]], "relaxed_in": "r²SCAN+rVV10", "starting_structure": "a measured one from the Crystallography Open Database", "slab": {"atoms": 228, "thickness_A": 22.1, "surface_cell": {"a": 6.77, "b": 15.5, "gamma": 102.6}}}, "values": {"surface_energy_J_per_m2": 0.46, "ionisation_energy_eV": 7.24, "electron_affinity_eV": 4.2, "ionisation_energy_hse06_eV": 7.63, "electron_affinity_hse06_eV": 3.87, "gap_at_face_eV": 2.93, "filled_surface_states_above_valence_top_eV": 0.11, "tensile_surface_stress_averaged_over_directions_N_per_m": -0.1, "outer_atoms_move_out_from_slab_middle_A": {"O": -0.39}}, "ground_state": {"method": "r²SCAN+rVV10", "program": "our DFT code", "energy_above_hull_meV_per_atom": 132, "magnetic_order_without_4f_moments": "none"}, "notes_on_the_results": {"notes": ["Relaxing forms new C–O bonds of 1.26 Å in place of severed ones.", "It moves O atoms by up to 1.1 Å, so the values are of a face that has rearranged, and may no longer end as it was cut.", "Another cut of this face gives 0.45 J/m²."]}, "run_times": {"this_property": ["The learned potential PET-OMat, first guess at the structure, which DFT may not use (76 atoms): 27 s on 4 vCPUs (AMD EPYC).", "The learned potential PET-OMat, screening and relaxations of candidate slabs, 6 runs: from 8 s (at most 128 atoms) to 13 min (at most 200 atoms, 5 faces) on 16 vCPUs, summing to 34 min.", "Our DFT code, r²SCAN+rVV10 relaxation in a fixed cell, 8 runs (cell with vacuum): from 1.7 min (152 atoms, 6 k-points, 15 steps) to 13 min (228 atoms, 9 k-points, 10 steps) on 16 vCPUs, summing to 41 min.", "Our DFT code, r²SCAN+rVV10 single point, 15 runs: from 14 s (76 atoms, 36 k-points) to 2.3 min (228 atoms, 9 k-points, cell with vacuum) on 16 vCPUs, summing to 15 min.", "Our DFT code, r²SCAN+rVV10 single point with band energies, 6 runs: from 6 s (76 atoms, 9 k-points, bands at 1 k-point) to 2.3 min (228 atoms, 9 k-points, bands at 15 k-points, cell with vacuum) on 16 vCPUs (AMD EPYC), summing to 8.9 min.", "Our DFT code, HSE06 single point with band energies (76 atoms, 9 k-points, bands at 1 k-point): 6.2 min on 16 vCPUs (AMD EPYC).", "Our DFT code, HSE06 single point (152 atoms, 2 k-points, cell with vacuum): 13 min on 32 vCPUs (AMD EPYC).", "Our DFT code, HSE06 single point, 3 runs (152 atoms, 2 k-points, cell with vacuum): 24 to 38 min each on 16 vCPUs (AMD EPYC), summing to 87 min.", "Together these used 58 vCPU-hours.", "These runs were for 4 cuts of its faces together."]}}